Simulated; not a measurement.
{"formula": "LaRhPdSbAs", "space_group": "P4/nmm", "property": "plasma frequency and Fermi velocity", "method": {"name": "r²SCAN", "program": "The DFT code and BoltzTraP2 26.3.1", "known_error": "In our tests on 28 metals, its plasma frequencies missed the measured ones by 13% in the median and were mostly too high, most of all in the magnets Fe and FeSn, at 1.7 and 2.6 times the measured."}, "notes": ["BoltzTraP2 interpolated the bands from 654 irreducible k-points. The sums over the Fermi surface are at 300 K, without spin–orbit coupling. The plasma frequency is Drude's, unscreened. All electrons are taken to have one mean free path λ, which isn't calculated. Correlations that make electrons heavier are left out."], "structure": {"origin_choice": 2, "cell": {"a": 4.492, "c": 10.263}, "sites": [["La", "2c", 0.25, 0.25, 0.2305], ["Rh", "2c", 0.25, 0.25, 0.631], ["Pd", "2a", 0.75, 0.25, 0], ["Sb", "2b", 0.75, 0.25, 0.5], ["As", "2c", 0.25, 0.25, 0.8675]], "relaxed_in": "r²SCAN", "starting_structure": "a calculated one from the Open Quantum Materials Database"}, "values": {"plasma_frequency_eV": 4.29, "rms_fermi_velocity_1e5_m_per_s": 6.14, "resistivity_times_mean_free_path_1e-16_ohm_m2": 17.1, "lowest_plasma_frequency_eV": 3.68, "highest_plasma_frequency_eV": 4.56, "resistivity_times_mean_free_path_along_best_axis_1e-16_ohm_m2": 15.2, "resistivity_times_mean_free_path_along_worst_axis_1e-16_ohm_m2": 22.5}, "ground_state": {"method": "r²SCAN", "program": "dft", "energy_above_hull_meV_per_atom": 60, "magnetic_order": "none"}, "notes_on_the_results": {"notes": ["The plasma frequency is 4.56 eV in the ab plane and 3.68 along c, with a root mean square of 4.29. On their own k-mesh, these sums have 0.39 states per eV and atom at the Fermi level.", "The resistivity times λ is 15.2 × 10⁻¹⁶ Ω m² in the ab plane and 22.5 along c, with a harmonic mean of 17.1."]}, "run_times": {"this_property": ["r²SCAN single point with band energies (10 atoms, 216 k-points, bands at 50 k-points): 45 s on 4 vCPUs (Intel Xeon).", "r²SCAN single point with band energies, 6 runs (10 atoms, 216 k-points): from 10 s (bands at 252 k-points) to 44 s (bands at 320 k-points) on 16 vCPUs, summing to 2.6 min.", "BoltzTraP2, band interpolation and Boltzmann transport, 4 runs (10 atoms, 6 bands): from 5 s (252 irreducible k-points) to 6 s (654 irreducible k-points) on 4 vCPUs (AMD EPYC), summing to 23 s.", "Together these used 46 vCPU-minutes."]}}